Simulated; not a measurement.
{"formula": "Sc2Ni2Rh4P", "space_group": "I4/mmm", "property": "electric field gradients and quadrupole couplings", "method": {"name": "r²SCAN", "program": "our DFT code", "known_error": "In our tests on 74 crystals, none a known magnet or with a U, 83 quadrupole couplings lay typically 10% from the measured ones, but small ones can be far off, and in four salts with nearly degenerate d orbitals Fe's Mössbauer splittings were mostly 1.6 to 3 times too large."}, "notes": ["The gradients are for atoms at rest. Vzz is the tensor's principal value of largest size. A coupling is the size of eQVzz/h, for the isotope's tabulated quadrupole moment Q (Stone, IAEA, INDC(NDS)-0833, 2021).", "The gradient at Ni is less sure than the known error says. In our repeats of gradients over 0.3 × 10²¹ V/m² that passed our other checks, our DFT code's and VASP's sizes differed by over a quarter at 17 of 48 sites of Ni and 12 of 44 of Ir, against 4% of all others.", "The gradients are those of the magnetic state, whose order, uneven filling of the orbitals or slight distortion can give a site a gradient or an asymmetry that the structure's symmetry forbids. Where it makes a site's atoms differ, the largest is given. An NQR line leaves out the hyperfine field of that order, which would split it."], "caution": "Some of these results are doubtful; see the notes after them.", "structure": {"cell": {"a": 5.805, "c": 7.696}, "sites": [["Sc", "4d", 0, 0.5, 0.25], ["Ni", "4e", 0, 0, 0.2717], ["Rh", "8h", 0.2664, 0.2664, 0], ["P", "2a", 0, 0, 0]], "relaxed_in": "r²SCAN", "starting_structure": "a guess, made by putting other elements into another crystal's structure, and relaxing or resizing it with learned potentials"}, "values": {"sites": {"Sc": {"Vzz_1e21_V_per_m2": -1.02, "asymmetry": 0.0, "Vzz_axis": "along c", "isotope": "45Sc", "quadrupole_coupling_size_MHz": 5.42, "highest_NQR_line_MHz": 1.16}, "Ni": {"Vzz_1e21_V_per_m2": 2.43, "asymmetry": 0.0, "isotope": "61Ni", "quadrupole_coupling_size_MHz": 9.5, "highest_NQR_line_MHz": 4.75}, "Rh": {"Vzz_1e21_V_per_m2": -2.69, "asymmetry": 0.23}, "P": {"Vzz_1e21_V_per_m2": 0.51, "asymmetry": 0.0}}}, "ground_state": {"method": "r²SCAN", "program": "our DFT code", "energy_above_hull_meV_per_atom": 0, "magnetic_order": "ferromagnetic", "kind_of_order_is_decided_in_this_method": false}, "notes_on_the_results": {"notes": ["At Ni, Rh and P, a coarser mesh of k-points may change the gradient by up to a quarter, or by 0.04 × 10²¹ V/m² where it is small.", "The remaining notes are on the crystal's structure and ground state.", "The magnetic order is undecided, since the lowest states are too close to rank with confidence. DFT often gives a metal weak moments that the real one lacks, so this one's may not be real."]}, "run_times": {"this_property": ["Our DFT code, r²SCAN single point with electric field gradients, 2 runs (9 atoms, spin-polarised): 40 s (1,536 k-points) and 76 s (15×15×15 k-mesh) on 16 vCPUs (AMD EPYC)."]}}